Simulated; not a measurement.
{"formula": "HgIn3Br3", "space_group": "R-3", "property": "electric field gradients and quadrupole couplings", "method": {"name": "r²SCAN+rVV10", "program": "dft", "known_error": "These runs use's own PAW data, which differ from the ground state's."}, "notes": ["The gradients are for atoms at rest. Vzz is the tensor's principal value of largest size. A coupling is the size of eQVzz/h, for the isotope's tabulated quadrupole moment Q (Stone, IAEA, INDC(NDS)-0833, 2021).", "Spin–orbit coupling is left out, which can move the gradients at and beside Hg and In. In our tests it moved some heavy elements' by next to nothing, and Bi's in Bi₂Se₃ by over half.", "We haven't compared a gradient at Hg with measurement, so the known error doesn't cover it."], "caution": "The crystal's structure or ground state is in some doubt; see the notes after the results.", "values": {"sites": {"Hg": {"Vzz_1e21_V_per_m2": 11.3, "asymmetry": 0.0, "Vzz_axis": "along c", "isotope": "201Hg", "quadrupole_coupling_size_MHz": 106, "highest_NQR_line_MHz": 53.0}, "In": {"Vzz_1e21_V_per_m2": 4.29, "asymmetry": 0.59, "isotope": "115In", "quadrupole_coupling_size_MHz": 80.1, "highest_NQR_line_MHz": 13.0}, "Br": {"Vzz_1e21_V_per_m2": -13.1, "asymmetry": 0.63, "isotope": "79Br", "quadrupole_coupling_size_MHz": 97.7, "highest_NQR_line_MHz": 52.0}}}, "structure": {"cell": {"a": 9.254, "c": 18.402}, "sites": [["Hg", "6c", 0, 0, 0.1634], ["In", "18f", 0.0236, 0.3192, 0.7609], ["Br", "18f", 0.0116, 0.2528, 0.5982]], "relaxed_in": "r²SCAN+rVV10", "starting_structure": "a calculated one from the Alexandria database"}, "ground_state": {"method": "r²SCAN+rVV10", "program": "dft", "energy_above_hull_meV_per_atom": 60, "magnetic_order": "none"}, "notes_on_the_results": {"notes": ["The remaining notes are on the crystal's structure and ground state.", "At its size, the gap in r²SCAN+rVV10 is typically 20 to 40% too narrow, by our tests, and can be under half the real one."]}, "run_times": {"this_property": ["r²SCAN+rVV10 single point with electric field gradients (14 atoms, 80 k-points): 23 s on 4 vCPUs (Intel Xeon)."]}}